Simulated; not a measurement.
{"formula": "Na2AgNiO4", "space_group": "P2/m", "property": "orbital make-up of the electronic states", "method": {"name": "r²SCAN+U (U = 2.4 eV on Ni), with Löwdin's projections of the states", "program": "our DFT code", "known_error": "In our tests on eleven compounds of Cr to Ni, VASP's U, which acts on other orbitals than our DFT code's, gave the d states 1 to 9 points more of the valence edge, in one made the lowest empty state another band's, and moved the d states' centre up by up to 0.4 eV and the anion's p down by up to 0.6 in the five where those were compared, while another choice of orbitals often changes a share by 10 to 60% of itself."}, "notes": ["Our DFT code projects the states on free atoms' orbitals, made orthogonal by Löwdin's method, and our own script averages over energy, so counts and shares are approximate.", "A shell's centre is the mean energy of the middle 80% of its filled states, over all its element's atoms, and its marks are the means around their 10% and 90% points. Its count includes its share of the bonds, so a formally empty shell has one too.", "What a shell has below the lowest energy that is counted, as in the 2s bands of N, O and F, is left out, so its count can be short.", "Energies are from the valence-band top, and states are counted down to −12 eV. A shell may have gaps between its marks, so its centre is a mean and needn't be a level. Weight in a distant band can pull a mark far out, and the centre too.", "The U lowers the filled states of the shell that it acts on and raises the empty ones, so these figures depend on its size.", "The shares of the highest filled and the lowest empty state are means over any states that are degenerate with them. Those within 0.3 eV can differ, since a flatter band nearby can outweigh that state.", "The rest of the states lies in shells that aren't named, such as most elements' outer s, or in no orbital, as between the atoms. Most metals' empty p shells aren't projected on, so their neighbours' counts and shares take in part of that weight.", "The remaining notes are on the crystal's structure and ground state.", "In our tests on oxides, the gap in r²SCAN with a U missed measured ones by 0.5 eV on average, and was about as often too wide as too narrow.", "r²SCAN+U can choose the wrong magnetic order, or give one to a crystal that really has none."], "caution": "The crystal's structure or ground state is in some doubt; see the notes after the results.", "values": {"filled_shells": {"Ag 4d": {"electrons_per_atom": 9.1, "centre_eV": -4.93, "lower_mark_eV": -6.9, "upper_mark_eV": -2.1}, "Ni 3d": {"electrons_per_atom": 8.1, "centre_eV": -3.47, "lower_mark_eV": -5.3, "upper_mark_eV": -1.3}, "O 2p": {"electrons_per_atom": 5.1, "centre_eV": -2.93, "lower_mark_eV": -5.9, "upper_mark_eV": -0.8}}, "shares_within_0.3_eV_of_the_valence_band_top_percent": {"O 2p": 75, "Ni 3d": 14, "Ag 4d": 9, "the rest": 2}, "shares_within_0.3_eV_of_the_conduction_band_bottom_percent": {"O 2p": 58, "Ag 4d": 34, "Ni 3d": 2, "the rest": 6}, "shares_of_the_highest_filled_state_percent": {"O 2p": 78, "Ni 3d": 11, "Ag 4d": 10, "the rest": 2}, "shares_of_the_lowest_empty_state_percent": {"O 2p": 54, "Ag 4d": 25, "Ni 3d": 11, "the rest": 11}, "other_spins_edge_below_the_valence_band_top_eV": 0.05, "other_spins_edge_above_the_conduction_band_bottom_eV": 0.04, "top_and_bottom_have_opposite_spins": false}, "structure": {"cell": {"a": 5.791, "b": 2.919, "c": 5.973, "beta": 116.26}, "sites": [["Na", "1a", 0, 0, 0], ["Na", "1f", 0, 0.5, 0.5], ["Ag", "1e", 0.5, 0.5, 0], ["Ni", "1g", 0.5, 0, 0.5], ["O", "2m", 0.308, 0, 0.7596], ["O", "2n", 0.2798, 0.5, 0.3171]], "relaxed_in": "r²SCAN+U (U = 2.4 eV on Ni)", "starting_structure": "a calculated one from the Alexandria database"}, "ground_state": {"method": "r²SCAN+U", "program": "our DFT code", "energy_above_hull_meV_per_atom": 79, "magnetic_order": "ferromagnetic", "kind_of_order_is_decided_in_this_method": false}, "notes_on_the_results": {"notes": ["The remaining notes are on the crystal's structure and ground state.", "The magnetic order is undecided, since the lowest states are too close to rank with confidence.", "The gap depends on the order: in r²SCAN+U and on the same k-points, another state, with opposed spins and no net moment, has a gap that is 0.11 eV wider.", "The electrons with a U may settle in several states, and this is the lowest that a search found in this cell."]}, "run_times": {"this_property": ["Our DFT code, r²SCAN+U single point with density of states (8 atoms, 360 k-points, 2,299-point k-mesh for the density of states, spin-polarised): 44 s on 16 vCPUs (Intel Xeon)."]}}